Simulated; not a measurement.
{"fragment": "CH3CH2O", "formula": "C2H5O", "covered_by": "Cl*, 6 in the cell, or 6.0 a nm²", "face": "Rh(111)", "about": "Part of a network of reactions for the thermal atomic layer deposition of Rh on itself. The slab was cut from the crystal at rev-vdW-DF2's lattice (a = 3.811 Å), and is 6.6 Å thick, with its lowest 50% of atoms held. In rev-vdW-DF2's tests of this slab with Cl, CO and an adatom, a finer k-mesh than the energies' moved an energy of adsorption by up to 0.01 eV (0.6%), a wider cell (where the site was the same) by 0.04 eV (2.1%), and more held layers by 0.06 eV (3.0%), where the percentages are of those energies' mean size. The clean slab has no moment in rev-vdW-DF2, but r²SCAN+rVV10 has a magnetic state that is 3 meV an atom lower, which isn't used.", "method": "Plane-wave PAW DFT in our DFT code. rev-vdW-DF2 made the structures and vibrations, from starts that learned potentials proposed, and r²SCAN+rVV10, optB88-vdW and RPBE are single points on those structures. optB88-vdW is close kin to rev-vdW-DF2, so their agreement shows little. RPBE has no dispersion, so it binds large fragments too weakly, to the slab and to each other. A star marks what is adsorbed. Energies are electronic, with no zero-point energy unless they say so. PET-MAD ran with D3 dispersion. The slab is Rh64, with its lowest 32 atoms held, in a cell of 1.01 nm² by 25 Å, with a dipole correction. Its k-mesh is 2×2 shifted for structures and 3×3 shifted for energies, which are extrapolated from a Gaussian smearing of 0.2 eV. Each energy had a search for lower electronic states. rev-vdW-DF2's also tested for a magnet, and the other methods have spin only where it found one. In a bond or a structure the slab's atoms are marked (s) and the layer's (l), and z is from the slab's highest atom under the layer alone. Atoms count as bonded within 1.22 times the sum of their covalent radii plus 0.1 Å, and hollows of different stacking aren't told apart. Wavenumbers are with the slab held still, so by the reduced mass the stretch of a bond to one of its atoms is too low, by up to about half where that atom is much the lighter. The layer is held still too, so the stretch of a heavy atom's bond to one of its light atoms can be several times too low. The layer's copies are spectators, and whatever the equation names is added to them. Every structure has that same count, which stay whole on the slab but are arranged anew, and its energy is taken against the layer alone, as its own search arranged it, which needn't be the lowest way. What is added can squeeze the spectators into the rest of a small cell, which can cost more than on a wide face at this coverage. Only a metal atom that is added, bare or in a complex, may bond to spectators, and not if one of its ligands is their like. Any other bond to one counts as another species, and so as another step. Whether such a layer would form, or last at a process's temperature, isn't tested here.", "the_layer_alone_in_rev-vdW-DF2": {"copies_by_their_bonds": {"Cl to 3 Rh": 4, "Cl to 2 Rh": 2}}, "known_errors": ["Against 9 binding energies of H, O and small molecules on Ru, Rh and Ir, derived from measurements, the mean absolute error was 0.33 eV (29% of the mean size) in rev-vdW-DF2, 0.49 (43%) in r²SCAN+rVV10, 0.33 (29%) in optB88-vdW and 0.29 (25%) in RPBE. In rev-vdW-DF2, all of them were too strong. RPBE's error is mostly that of NH₃ and two alkanes, which it binds too weakly or not at all. In rev-vdW-DF2, 7 differences between them of over 0.2 eV (0.61 on average) were 25% off, and 100% had the right sign. So rev-vdW-DF2 missed our pass mark (0.2 eV and 25%, with differences under 50% off and 85% right in sign). Trends between faces are barely tested. No measured case had a halogen, a precursor or a large ligand, or was on Mo or a compound.", "That check is of clean faces. Among spectators only two values were checked, water's binding among O on Ru and CO's barrier to burning among O on Rh (with 0.44 of a layer, against the measured 0.5), and the mean absolute error was 0.18 eV (20% of the mean size) in rev-vdW-DF2, 0.33 (37%) in r²SCAN+rVV10, 0.18 (21%) in optB88-vdW and 0.27 (30%) in RPBE. These are too few for a pass.", "A lower arrangement may exist. A fragment that is no step's reactant has seldom had such a start.", "Of 161 random states and tops on covered faces, a search twice as long from another seed found one lower by over 0.1 eV for 29 (18%), by 1.12 eV at most, and only a higher one for 25. It found one for 1 of the 2 that had none.", "In 14 random cases with no spin in the narrower cells, VASP's r²SCAN+rVV10 gave the saddles' heights over their two ends within 0.008 eV of this program's on average (1.0% of their mean size), and 0.04 eV at worst."], "search": "The learned potential PET-MAD relaxed 72 starts, and then 32 changes to the lowest. Some were set aside, as it broke up (3 starts); it bonded to a spectator (1 start). Another learned potential relaxed the lowest again. DFT relaxed 5 of the proposed structures.", "reaction": "2 CH4(g) + H2O(g) → CH3CH2O* + 2.5 H2(g)", "its_energy_eV": {"covered": {"rev-vdW-DF2": 1.57, "r²SCAN+rVV10": 1.63, "optB88-vdW": 1.39, "RPBE": 2.82, "range": "1.43 eV, 77% of their mean size (0.24 eV without RPBE)", "signs": "agree"}, "clean": {"rev-vdW-DF2": 1.19, "r²SCAN+rVV10": 1.19, "optB88-vdW": 1.1, "RPBE": 2.33}}, "rise_from_the_clean_face_eV": {"rev-vdW-DF2": 0.38, "r²SCAN+rVV10": 0.44, "optB88-vdW": 0.29, "RPBE": 0.49, "range": "0.20 eV, 50% of their mean size (0.15 eV without RPBE)", "signs": "agree"}, "in_rev-vdW-DF2": {"bonded": "O to 3 Rh", "bonded_on_the_clean_face": "O to 3 Rh", "bonds_to_the_slab_Å": {"O8–Rh(s)": [2.11, 2.13, 2.18]}, "own_bonds_Å": {"C1–H2": 1.1, "C1–H3": 1.1, "C1–H4": 1.1, "C1–C5": 1.51, "C5–H6": 1.1, "C5–H7": 1.1, "C5–O8": 1.45}, "bader_charge_e": -0.36, "bader_charges_e": {"C1": 0.02, "H2": 0.01, "H3": 0.02, "H4": 0.02, "C5": 0.44, "H6": 0.04, "H7": 0.04, "O8": -0.95}, "work_function_eV": {"the_layer_alone": 5.45, "with_it": 5.18}, "wavenumbers_cm-1": "50 93 111 183 227 304 329 476 779 841 974 1067 1108 1245 1321 1353 1422 1425 1440 2932 2941 2978 3012 3020", "to_the_nearest_spectators_Å": ["H7–Cl(l) 2.90", "H6–Cl(l) 2.90", "H6–Cl(l) 2.97"], "structure_Å": "C1 0.00 0.00 3.39; H2 0.94 -0.45 3.03; H3 0.03 0.02 4.49; H4 -0.84 -0.63 3.08; C5 -0.17 1.41 2.87; H6 -1.10 1.87 3.22; H7 0.68 2.06 3.16; O8 -0.22 1.41 1.42; Rh(s) -0.25 -0.12 -0.03; Rh(s) -1.59 2.22 -0.07; Rh(s) 1.09 2.21 -0.05; Cl(l) 3.06 3.24 2.01; Cl(l) -3.62 1.13 1.99; Cl(l) -1.56 4.53 1.98"}, "run_times": ["a search for a fragment's layers with the learned potential PET-MAD (80 atoms): 1,320 s on 16 vCPUs (AMD EPYC).", "anneals by molecular dynamics, and relaxations with a learned potential, and not DFT (70 atoms): 82 s on one shared H100.", "relaxations with a learned potential, and not DFT, 2 runs (70 to 78 atoms): 1 to 2 s each on one shared H100.", "rev-vdW-DF2 relaxation of a slab in our DFT code, 9 runs (70 to 78 atoms): 43 to 270 s each on 16 vCPUs (AMD EPYC, Intel Xeon).", "rev-vdW-DF2 single point on a slab in our DFT code, with a search for lower electronic states, 4 runs (70 to 78 atoms): 23 to 1,253 s each on 16 vCPUs (AMD EPYC, Intel Xeon).", "a search for a fragment's poses with the learned potential PET-MAD (72 atoms): 486 s on 16 vCPUs (AMD EPYC).", "a search for a fragment's poses among spectators with the learned potential PET-MAD (78 atoms): 576 s on 16 vCPUs (AMD EPYC).", "r²SCAN+rVV10 single point on a slab in our DFT code, with a search for lower electronic states, 2 runs (70 to 78 atoms): 138 to 325 s each on 16 vCPUs (AMD EPYC, Intel Xeon).", "optB88-vdW single point on a slab in our DFT code, with a search for lower electronic states, 2 runs (70 to 78 atoms): 42 to 150 s each on 16 vCPUs (AMD EPYC, Intel Xeon).", "RPBE single point on a slab in our DFT code, with a search for lower electronic states, 2 runs (70 to 78 atoms): 34 to 190 s each on 16 vCPUs (AMD EPYC, Intel Xeon).", "rev-vdW-DF2 force constants of an adsorbate by finite differences in our DFT code, 2 runs (78 atoms): 380 to 752 s each on 16 vCPUs (AMD EPYC, Intel Xeon)."]}